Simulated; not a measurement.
{"series": "Ti(N(CH3)2)2Cl2* + H* → Ti(N(CH3)2)Cl2* + HN(CH3)2*, on the clean faces of conductors", "what_changes": "the face", "about": "These values are gathered from the members' own records, and the series may have further members that aren't given here. A pair of members is compared in the methods that have both. The methods disagree on it if two put it in opposite orders, each by more than any stated margin, and it's otherwise too close to tell if one is within that margin. Signs are counted likewise. A percentage is null where the mean size is within the margin. Agreement between methods doesn't show that they're right.", "quantities": [{"quantity": "the reaction's energy, in eV", "methods_and_checks": ["Plane-wave PAW DFT. rev-vdW-DF2 made the structures and vibrations, from starts that learned potentials proposed, and r²SCAN+rVV10, optB88-vdW and RPBE are single points on those structures. optB88-vdW is close kin to rev-vdW-DF2, so their agreement shows little, and RPBE has no dispersion, so it binds large fragments too weakly. A star marks what is adsorbed. Each fragment is alone in its cell on a clean face, where a film that grows is crowded and rough. Energies are electronic, with no zero-point energy unless they say so. Against 9 binding energies of H, O and small molecules on Ru, Rh and Ir, derived from measurements, the mean absolute error was 0.33 eV (29% of the mean size) in rev-vdW-DF2, 0.49 (43%) in r²SCAN+rVV10, 0.33 (29%) in optB88-vdW and 0.29 (25%) in RPBE. In rev-vdW-DF2, all of them were too strong. RPBE's error is mostly that of NH₃ and two alkanes, which it binds too weakly or not at all. In rev-vdW-DF2, 7 differences between them of over 0.2 eV (0.61 on average) were 25% off, and 100% had the right sign. So rev-vdW-DF2 missed our pass mark (0.2 eV and 25%, with differences under 50% off and 85% right in sign). Trends between faces are barely tested. No measured case had a halogen, a precursor or a large ligand, or was on Mo or a compound. In all 26 whole reactions that were checked against tabulated enthalpies (of metal halides, carbonyls and RuO₄), all four methods put the way from the gaseous precursor to the film too far uphill, by a mean 1.6 to 1.9 eV a molecule (47% to 57% of the mean size). Their spread doesn't show this error, and how it's shared among the steps is unknown."], "members": [{"member": "Al₃Ti(110)", "rev-vdW-DF2": 0.02, "r²SCAN+rVV10": -0.02, "optB88-vdW": 0.06, "RPBE": -0.56}, {"member": "C49-TiSi₂(021)", "rev-vdW-DF2": 0.16, "r²SCAN+rVV10": 0.21, "optB88-vdW": 0.11, "RPBE": -0.42}, {"member": "C54-TiSi₂(111)", "rev-vdW-DF2": 0.19, "r²SCAN+rVV10": 0.23, "optB88-vdW": 0.24, "RPBE": -0.29}, {"member": "C54-TiSi₂(131)", "rev-vdW-DF2": -1.07, "r²SCAN+rVV10": -1.14, "optB88-vdW": -1.08, "RPBE": -1.63}, {"member": "TiN(100)", "rev-vdW-DF2": 0.46, "r²SCAN+rVV10": 0.75, "optB88-vdW": 0.57, "RPBE": 0.02}, {"member": "Ti₅Si₃(0001)", "note": "Ti(N(CH3)2)2Cl2* has no spin in r²SCAN+rVV10, which would make the slab a stronger magnet. Its energy includes rev-vdW-DF2's change with spin less the clean slab's, of 0.00 eV. H* has no spin in r²SCAN+rVV10, which would make the slab a stronger magnet. Its energy includes rev-vdW-DF2's change with spin less the clean slab's, of -0.03 eV. H* had the program's warning on its electronic state: changed order, unconfirmed state. Ti(N(CH3)2)Cl2* has no spin in r²SCAN+rVV10, which would make the slab a stronger magnet. Its energy includes rev-vdW-DF2's change with spin less the clean slab's, of -0.04 eV. Ti(N(CH3)2)Cl2* had the program's warning on its electronic state: unconfirmed state. HN(CH3)2* has no spin in r²SCAN+rVV10, which would make the slab a stronger magnet. Its energy includes rev-vdW-DF2's change with spin less the clean slab's, of -0.02 eV. HN(CH3)2* had the program's warning on its electronic state: unconfirmed state.", "rev-vdW-DF2": 0.63, "r²SCAN+rVV10": 0.75, "optB88-vdW": 0.71, "RPBE": 0.27}, {"member": "γ-TiAl(110)", "rev-vdW-DF2": 0.42, "r²SCAN+rVV10": 0.42, "optB88-vdW": 0.47, "RPBE": -0.12}], "agreement": {"margin": 0.05, "all methods but RPBE": {"on_each_member's_sign": {"agree": 6, "disagree": 0, "too_close_to_tell": 1}, "on_each_pair's_order": {"agree": 17, "disagree": 0, "too_close_to_tell": 4}}, "all methods": {"on_each_member's_sign": {"agree": 2, "disagree": 4, "too_close_to_tell": 1}, "on_each_pair's_order": {"agree": 17, "disagree": 0, "too_close_to_tell": 4}}, "r²SCAN+rVV10 against rev-vdW-DF2": {"on_each_member's_sign": {"agree": 6, "disagree": 0, "too_close_to_tell": 1}, "on_each_pair's_order": {"agree": 18, "disagree": 0, "too_close_to_tell": 3}, "mean_difference": 0.0557, "mean_absolute_difference_as_percent_of_the_mean_size": 20.7, "mean_absolute_difference_in_changes_between_members_as_percent_of_their_mean_size": 23.2}, "optB88-vdW against rev-vdW-DF2": {"on_each_member's_sign": {"agree": 6, "disagree": 0, "too_close_to_tell": 1}, "on_each_pair's_order": {"agree": 18, "disagree": 0, "too_close_to_tell": 3}, "mean_difference": 0.0386, "mean_absolute_difference_as_percent_of_the_mean_size": 13.2, "mean_absolute_difference_in_changes_between_members_as_percent_of_their_mean_size": 10.7}, "RPBE against rev-vdW-DF2": {"on_each_member's_sign": {"agree": 2, "disagree": 3, "too_close_to_tell": 2}, "on_each_pair's_order": {"agree": 19, "disagree": 0, "too_close_to_tell": 2}, "mean_difference": -0.506, "mean_absolute_difference_as_percent_of_the_mean_size": 120.0, "mean_absolute_difference_in_changes_between_members_as_percent_of_their_mean_size": 16.3}}}, {"quantity": "the barrier, as the rise from the reactants to the highest of them, the top and the products, in eV", "methods_and_checks": ["Plane-wave PAW DFT. rev-vdW-DF2 made the structures and vibrations, from starts that learned potentials proposed, and r²SCAN+rVV10, optB88-vdW and RPBE are single points on those structures. optB88-vdW is close kin to rev-vdW-DF2, so their agreement shows little, and RPBE has no dispersion, so it binds large fragments too weakly. A star marks what is adsorbed. Each fragment is alone in its cell on a clean face, where a film that grows is crowded and rough. Energies are electronic, with no zero-point energy unless they say so. Against 15 barriers of small molecules on Ru, Rh, Ir and NiAl, derived from measurements (three are those of functionals that match molecular beams, one of them RPBE), the mean absolute error was 0.41 eV (46% of the mean size) in rev-vdW-DF2, 0.50 (55%) in r²SCAN+rVV10, 0.35 (39%) in optB88-vdW and 0.16 (18%) in RPBE. On average rev-vdW-DF2 put the 7 from the gas 0.56 eV (77%) too low, the 5 splittings on the surface 0.29 eV (31%) too low and the 3 recombinations 0.28 eV (22%) too high. In rev-vdW-DF2, 29 differences between them of over 0.2 eV (0.87 on average) were 58% off, and 86% had the right sign. So rev-vdW-DF2 missed our pass mark (0.2 eV and 25%, with differences under 50% off and 85% right in sign). RPBE met it. Trends between faces are barely tested. No measured case had a halogen, a precursor or a large ligand, or was on Mo or a silicide. In all 26 whole reactions that were checked against tabulated enthalpies (of metal halides, carbonyls and RuO₄), all four methods put the way from the gaseous precursor to the film too far uphill, by a mean 1.6 to 1.9 eV a molecule (47% to 57% of the mean size). Their spread doesn't show this error, and how it's shared among the steps is unknown."], "members": [{"member": "Al₃Ti(110)", "rev-vdW-DF2": 1.28, "r²SCAN+rVV10": 1.36, "optB88-vdW": 1.33, "RPBE": 1.07}, {"member": "C49-TiSi₂(021)", "rev-vdW-DF2": 1.79, "r²SCAN+rVV10": 1.97, "optB88-vdW": 1.81, "RPBE": 1.92}, {"member": "C54-TiSi₂(111)", "rev-vdW-DF2": 1.26, "r²SCAN+rVV10": 1.37, "optB88-vdW": 1.3, "RPBE": 1.16}, {"member": "C54-TiSi₂(131)", "rev-vdW-DF2": 1.25, "r²SCAN+rVV10": 1.39, "optB88-vdW": 1.26, "RPBE": 1.08}, {"member": "TiN(100)", "rev-vdW-DF2": 1.36, "r²SCAN+rVV10": 1.58, "optB88-vdW": 1.48, "RPBE": 1.07}, {"member": "Ti₅Si₃(0001)", "note": "Ti(N(CH3)2)2Cl2* has no spin in r²SCAN+rVV10, which would make the slab a stronger magnet. Its energy includes rev-vdW-DF2's change with spin less the clean slab's, of 0.00 eV. H* has no spin in r²SCAN+rVV10, which would make the slab a stronger magnet. Its energy includes rev-vdW-DF2's change with spin less the clean slab's, of -0.03 eV. H* had the program's warning on its electronic state: changed order, unconfirmed state. Ti(N(CH3)2)Cl2* has no spin in r²SCAN+rVV10, which would make the slab a stronger magnet. Its energy includes rev-vdW-DF2's change with spin less the clean slab's, of -0.04 eV. Ti(N(CH3)2)Cl2* had the program's warning on its electronic state: unconfirmed state. HN(CH3)2* has no spin in r²SCAN+rVV10, which would make the slab a stronger magnet. Its energy includes rev-vdW-DF2's change with spin less the clean slab's, of -0.02 eV. HN(CH3)2* had the program's warning on its electronic state: unconfirmed state. The top has no spin in r²SCAN+rVV10, which would make the slab a stronger magnet. Its energy includes rev-vdW-DF2's change with spin less the clean slab's, of -0.02 eV. The top had the program's warning on its electronic state: unconfirmed state. ", "rev-vdW-DF2": 2.04, "r²SCAN+rVV10": 2.25, "optB88-vdW": 2.16, "RPBE": 2.03}, {"member": "γ-TiAl(110)", "rev-vdW-DF2": 1.6, "r²SCAN+rVV10": 1.72, "optB88-vdW": 1.65, "RPBE": 1.45}], "agreement": {"margin": 0.05, "all methods but RPBE": {"on_each_member's_sign": {"agree": 7, "disagree": 0}, "on_each_pair's_order": {"agree": 18, "disagree": 0, "too_close_to_tell": 3}}, "all methods": {"on_each_member's_sign": {"agree": 7, "disagree": 0}, "on_each_pair's_order": {"agree": 15, "disagree": 1, "too_close_to_tell": 5}}, "r²SCAN+rVV10 against rev-vdW-DF2": {"on_each_member's_sign": {"agree": 7, "disagree": 0}, "on_each_pair's_order": {"agree": 18, "disagree": 0, "too_close_to_tell": 3}, "mean_difference": 0.151, "mean_absolute_difference_as_percent_of_the_mean_size": 10.0, "mean_absolute_difference_in_changes_between_members_as_percent_of_their_mean_size": 18.1}, "optB88-vdW against rev-vdW-DF2": {"on_each_member's_sign": {"agree": 7, "disagree": 0}, "on_each_pair's_order": {"agree": 18, "disagree": 0, "too_close_to_tell": 3}, "mean_difference": 0.0586, "mean_absolute_difference_as_percent_of_the_mean_size": 3.9, "mean_absolute_difference_in_changes_between_members_as_percent_of_their_mean_size": 14.4}, "RPBE against rev-vdW-DF2": {"on_each_member's_sign": {"agree": 7, "disagree": 0}, "on_each_pair's_order": {"agree": 15, "disagree": 1, "too_close_to_tell": 5}, "mean_difference": -0.114, "mean_absolute_difference_as_percent_of_the_mean_size": 10.0, "mean_absolute_difference_in_changes_between_members_as_percent_of_their_mean_size": 46.1}}}]}